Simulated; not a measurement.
{"material": "amorphous CaTiO₃ on GaN", "family": "amorphous insulators on GaN and silicon carbide", "design": {"channel": "GaN", "host": "Ca", "guest": "Ti", "share": 0.5, "nitrogen": 0}, "what": "one periodic stack of amorphous CaTiO₃ and GaN(0001), with two interfaces", "formula": "Ca22Ga120Ti22H18N120O75", "method": "Quenched from the melt with the learned potential PET-MAD, and partly relaxed in r²SCAN with the channel's inner planes held. The barriers use this stack's line-up, HSE06 edges for the channel, and dielectric-dependent PBE0 edges for the vibrating glass. The channel is two mirrored halves, whose backs are capped with hydrogen and face each other across a gap.", "check_against_measurements": {"summary": "Barriers for holes were compared with 18 photoemission values from three groups, mostly of simple oxides on GaN. A change of insulator within one group's values was 0.63 eV off, against 1.03 eV for predicting no change, but among the metal oxides alone it was hardly better than predicting no change. Barriers for electrons failed the same check (1.6 eV off, no better than no change), and oxynitrides, the interface's own dipole and the other properties are unchecked.", "properties": {"barrier for holes": {"bar": "missed, with an error in a change of 0.63 eV, where 0.5 was allowed and predicting no change gives 1.03", "least_change_taken_as_resolved": "0.65 eV"}}, "failed": {"barrier for electrons": "an error in a change of 1.63 eV, against a bar of 0.50 and 1.60 for predicting no change"}}, "known_limit": "Against 12 measured cases on GaN and SiC, ten of this method's conduction edges were within about 0.8 eV, as often high as low. MgO's was about 3 eV too low, and that of an oxide of Al and Ti 1.5 eV too high. So a change in the barrier for electrons between insulators was no better than predicting none.", "caveats": ["By our own rule, a cell is partly crystallised if its cations' strongest Bragg peak is over half a perfect crystal's. Glassy ones have 0.15 to 0.4 of it, and some lie between.", "The hybrid's gaps of these glasses can miss those of real films by about 2 eV either way. Silica's is 9.9 eV against a measured 8.9 (Afanas'ev and Stesmans, 2000), and MgO's barriers on GaN are 2.3 eV for holes and 0.1 for electrons, against a measured 1.2 and 2.8 (Supardan and colleagues, 2019)."], "against_photoemission": "This very pair wasn't compared. In the check's TiO₂ on GaN, the insulator's conduction edge over the channel's valence edge is 0.53 eV above one group's measured value, and the barrier for holes is 0.34 eV above one group's measured value. This design may miss by another amount.", "quench_ps": 13.8, "partly_crystallised": false, "strongest_bragg_peak_of_the_cations": 0.225, "barriers_ev": {"electrons": 1.357, "holes": 1.222}, "r2scan_gap_at_one_k_point_ev": 2.204, "largest_force_left_ev_angstrom": 0.073, "structure_from_learned_potential": {"lattice_angstrom": [[9.567, 5.524, 0.0], [-9.567, 5.524, 0.0], [0.0, 0.0, 48.484]], "sites_fractional": [["Ga", 0.0008, 0.503, 0.5813], ["Ga", 0.1694, 0.835, 0.5804], ["Ga", 0.9928, 0.9981, 0.5787], ["Ga", 0.1648, 0.337, 0.5822], ["Ga", 0.335, 0.6695, 0.5797], ["Ga", 0.3319, 0.1662, 0.5712], ["Ga", 0.5007, 0.5022, 0.5772], ["Ga", 0.6647, 0.8359, 0.5772], ["Ga", 0.5035, 0.0056, 0.5761], ["Ga", 0.6673, 0.334, 0.5796], ["Ga", 0.8337, 0.6724, 0.5803], ["Ga", 0.8318, 0.1693, 0.5809], ["N", 0.1687, 0.6688, 0.5662], ["N", 0.3337, 0.0012, 0.5639], ["N", 0.1638, 0.1676, 0.5665], ["N", 0.3314, 0.5001, 0.5659], ["N", 0.498, 0.8349, 0.5648], ["N", 0.5003, 0.334, 0.5653], ["N", 0.6683, 0.669, 0.5648], ["N", 0.8307, 0.0041, 0.5651], ["N", 0.671, 0.1727, 0.5645], ["N", 0.8322, 0.5044, 0.567], ["N", 0.0016, 0.8349, 0.5661], ["N", 0.9983, 0.3346, 0.5667], ["Ga", 0.1667, 0.6664, 0.526], ["Ga", 0.3329, 0.998, 0.524], ["Ga", 0.1641, 0.1673, 0.525], ["Ga", 0.332, 0.4998, 0.5257], ["Ga", 0.4992, 0.8325, 0.5249], ["Ga", 0.5024, 0.335, 0.5244], ["Ga", 0.668, 0.6674, 0.525], ["Ga", 0.8327, 0.0013, 0.5252], ["Ga", 0.6686, 0.1681, 0.525], ["Ga", 0.834, 0.5012, 0.5263], ["Ga", 0.0002, 0.833, 0.5258], ["Ga", 0.9993, 0.3335, 0.5264], ["N", 0.0, 0.5, 0.5119], ["N", 0.1667, 0.8333, 0.5119], ["N", 0.0, 0.0, 0.5119], ["N", 0.1667, 0.3333, 0.5119], ["N", 0.3333, 0.6667, 0.5119], ["N", 0.3333, 0.1667, 0.5119], ["N", 0.5, 0.5, 0.5119], ["N", 0.6667, 0.8333, 0.5119], ["N", 0.5, 0.0, 0.5119], ["N", 0.6667, 0.3333, 0.5119], ["N", 0.8333, 0.6667, 0.5119], ["N", 0.8333, 0.1667, 0.5119], ["Ga", 0.0, 0.5, 0.4716], ["Ga", 0.1667, 0.8333, 0.4716], ["Ga", 0.0, 0.0, 0.4716], ["Ga", 0.1667, 0.3333, 0.4716], ["Ga", 0.3333, 0.6667, 0.4716], ["Ga", 0.3333, 0.1667, 0.4716], ["Ga", 0.5, 0.5, 0.4716], ["Ga", 0.6667, 0.8333, 0.4716], ["Ga", 0.5, 0.0, 0.4716], ["Ga", 0.6667, 0.3333, 0.4716], ["Ga", 0.8333, 0.6667, 0.4716], ["Ga", 0.8333, 0.1667, 0.4716], ["N", 0.1667, 0.6667, 0.4584], ["N", 0.3333, 1.0, 0.4584], ["N", 0.1667, 0.1667, 0.4584], ["N", 0.3333, 0.5, 0.4584], ["N", 0.5, 0.8333, 0.4584], ["N", 0.5, 0.3333, 0.4584], ["N", 0.6667, 0.6667, 0.4584], ["N", 0.8333, 1.0, 0.4584], ["N", 0.6667, 0.1667, 0.4584], ["N", 0.8333, 0.5, 0.4584], ["N", 0.0, 0.8333, 0.4584], ["N", 1.0, 0.3333, 0.4584], ["Ga", 0.1667, 0.6667, 0.418], ["Ga", 0.3333, 1.0, 0.418], ["Ga", 0.1667, 0.1667, 0.418], ["Ga", 0.3333, 0.5, 0.418], ["Ga", 0.5, 0.8333, 0.418], ["Ga", 0.5, 0.3333, 0.418], ["Ga", 0.6667, 0.6667, 0.418], ["Ga", 0.8333, 1.0, 0.418], ["Ga", 0.6667, 0.1667, 0.418], ["Ga", 0.8333, 0.5, 0.418], ["Ga", 0.0, 0.8333, 0.418], ["Ga", 1.0, 0.3333, 0.418], ["N", 0.0, 0.5, 0.4048], ["N", 0.1667, 0.8333, 0.4048], ["N", 0.0, 0.0, 0.4048], ["N", 0.1667, 0.3333, 0.4048], ["N", 0.3333, 0.6667, 0.4048], ["N", 0.3333, 0.1667, 0.4048], ["N", 0.5, 0.5, 0.4048], ["N", 0.6667, 0.8333, 0.4048], ["N", 0.5, 0.0, 0.4048], ["N", 0.6667, 0.3333, 0.4048], ["N", 0.8333, 0.6667, 0.4048], ["N", 0.8333, 0.1667, 0.4048], ["Ga", 0.0, 0.5, 0.3644], ["Ga", 0.1667, 0.8333, 0.3644], ["Ga", 0.0, 0.0, 0.3644], ["Ga", 0.1667, 0.3333, 0.3644], ["Ga", 0.3333, 0.6667, 0.3644], ["Ga", 0.3333, 0.1667, 0.3644], ["Ga", 0.5, 0.5, 0.3644], ["Ga", 0.6667, 0.8333, 0.3644], ["Ga", 0.5, 0.0, 0.3644], ["Ga", 0.6667, 0.3333, 0.3644], ["Ga", 0.8333, 0.6667, 0.3644], ["Ga", 0.8333, 0.1667, 0.3644], ["N", 0.1667, 0.6667, 0.3512], ["N", 0.3333, 1.0, 0.3512], ["N", 0.1667, 0.1667, 0.3512], ["N", 0.3333, 0.5, 0.3512], ["N", 0.5, 0.8333, 0.3512], ["N", 0.5, 0.3333, 0.3512], ["N", 0.6667, 0.6667, 0.3512], ["N", 0.8333, 1.0, 0.3512], ["N", 0.6667, 0.1667, 0.3512], ["N", 0.8333, 0.5, 0.3512], ["N", 0.0, 0.8333, 0.3512], ["N", 1.0, 0.3333, 0.3512], ["H", 0.3333, 1.0, 0.3302], ["H", 0.1667, 0.1667, 0.3302], ["H", 0.3333, 0.5, 0.3302], ["H", 0.5, 0.8333, 0.3302], ["H", 0.6667, 0.6667, 0.3302], ["H", 0.6667, 0.1667, 0.3302], ["H", 0.8333, 0.5, 0.3302], ["H", 0.0, 0.8333, 0.3302], ["H", 1.0, 0.3333, 0.3302], ["Ga", 0.9974, 0.5023, 0.9982], ["Ga", 0.1644, 0.8315, 0.9996], ["Ga", 0.0037, 0.0003, 0.0021], ["Ga", 0.1675, 0.3326, 0.9992], ["Ga", 0.334, 0.6652, 0.9985], ["Ga", 0.3326, 0.1647, 0.0019], ["Ga", 0.4999, 0.5011, 0.0014], ["Ga", 0.6694, 0.8343, 0.9998], ["Ga", 0.5028, 0.9998, 0.9993], ["Ga", 0.6664, 0.3323, 0.0034], ["Ga", 0.8353, 0.6673, 0.9994], ["Ga", 0.8357, 0.1693, 0.0002], ["N", 0.1664, 0.6653, 0.0125], ["N", 0.3346, 0.9973, 0.0124], ["N", 0.1685, 0.1691, 0.0143], ["N", 0.332, 0.4985, 0.0131], ["N", 0.5016, 0.8328, 0.0128], ["N", 0.4982, 0.3332, 0.0146], ["N", 0.6682, 0.6679, 0.0127], ["N", 0.836, 0.0023, 0.0133], ["N", 0.6671, 0.1643, 0.014], ["N", 0.8328, 0.5009, 0.0139], ["N", 0.0012, 0.8329, 0.0141], ["N", 0.002, 0.3367, 0.0118], ["Ga", 0.1667, 0.6662, 0.0528], ["Ga", 0.3335, 0.999, 0.0533], ["Ga", 0.167, 0.1676, 0.0541], ["Ga", 0.3328, 0.4999, 0.0533], ["Ga", 0.5, 0.8329, 0.0531], ["Ga", 0.4995, 0.3335, 0.0543], ["Ga", 0.6675, 0.6672, 0.0533], ["Ga", 0.8335, 0.0003, 0.0536], ["Ga", 0.6665, 0.1655, 0.054], ["Ga", 0.8343, 0.501, 0.0537], ["Ga", 0.0004, 0.8329, 0.0538], ["Ga", 0.0006, 0.3345, 0.0529], ["N", 0.0, 0.5, 0.0668], ["N", 0.1667, 0.8333, 0.0668], ["N", 0.0, 0.0, 0.0668], ["N", 0.1667, 0.3333, 0.0668], ["N", 0.3333, 0.6667, 0.0668], ["N", 0.3333, 0.1667, 0.0668], ["N", 0.5, 0.5, 0.0668], ["N", 0.6667, 0.8333, 0.0668], ["N", 0.5, 0.0, 0.0668], ["N", 0.6667, 0.3333, 0.0668], ["N", 0.8333, 0.6667, 0.0668], ["N", 0.8333, 0.1667, 0.0668], ["Ga", 0.0, 0.5, 0.1071], ["Ga", 0.1667, 0.8333, 0.1071], ["Ga", 0.0, 0.0, 0.1071], ["Ga", 0.1667, 0.3333, 0.1071], ["Ga", 0.3333, 0.6667, 0.1071], ["Ga", 0.3333, 0.1667, 0.1071], ["Ga", 0.5, 0.5, 0.1071], ["Ga", 0.6667, 0.8333, 0.1071], ["Ga", 0.5, 0.0, 0.1071], ["Ga", 0.6667, 0.3333, 0.1071], ["Ga", 0.8333, 0.6667, 0.1071], ["Ga", 0.8333, 0.1667, 0.1071], ["N", 0.1667, 0.6667, 0.1203], ["N", 0.3333, 1.0, 0.1203], ["N", 0.1667, 0.1667, 0.1203], ["N", 0.3333, 0.5, 0.1203], ["N", 0.5, 0.8333, 0.1203], ["N", 0.5, 0.3333, 0.1203], ["N", 0.6667, 0.6667, 0.1203], ["N", 0.8333, 1.0, 0.1203], ["N", 0.6667, 0.1667, 0.1203], ["N", 0.8333, 0.5, 0.1203], ["N", 0.0, 0.8333, 0.1203], ["N", 1.0, 0.3333, 0.1203], ["Ga", 0.1667, 0.6667, 0.1607], ["Ga", 0.3333, 1.0, 0.1607], ["Ga", 0.1667, 0.1667, 0.1607], ["Ga", 0.3333, 0.5, 0.1607], ["Ga", 0.5, 0.8333, 0.1607], ["Ga", 0.5, 0.3333, 0.1607], ["Ga", 0.6667, 0.6667, 0.1607], ["Ga", 0.8333, 1.0, 0.1607], ["Ga", 0.6667, 0.1667, 0.1607], ["Ga", 0.8333, 0.5, 0.1607], ["Ga", 0.0, 0.8333, 0.1607], ["Ga", 1.0, 0.3333, 0.1607], ["N", 0.0, 0.5, 0.1739], ["N", 0.1667, 0.8333, 0.1739], ["N", 0.0, 0.0, 0.1739], ["N", 0.1667, 0.3333, 0.1739], ["N", 0.3333, 0.6667, 0.1739], ["N", 0.3333, 0.1667, 0.1739], ["N", 0.5, 0.5, 0.1739], ["N", 0.6667, 0.8333, 0.1739], ["N", 0.5, 0.0, 0.1739], ["N", 0.6667, 0.3333, 0.1739], ["N", 0.8333, 0.6667, 0.1739], ["N", 0.8333, 0.1667, 0.1739], ["Ga", 0.0, 0.5, 0.2143], ["Ga", 0.1667, 0.8333, 0.2143], ["Ga", 0.0, 0.0, 0.2143], ["Ga", 0.1667, 0.3333, 0.2143], ["Ga", 0.3333, 0.6667, 0.2143], ["Ga", 0.3333, 0.1667, 0.2143], ["Ga", 0.5, 0.5, 0.2143], ["Ga", 0.6667, 0.8333, 0.2143], ["Ga", 0.5, 0.0, 0.2143], ["Ga", 0.6667, 0.3333, 0.2143], ["Ga", 0.8333, 0.6667, 0.2143], ["Ga", 0.8333, 0.1667, 0.2143], ["N", 0.1667, 0.6667, 0.2275], ["N", 0.3333, 1.0, 0.2275], ["N", 0.1667, 0.1667, 0.2275], ["N", 0.3333, 0.5, 0.2275], ["N", 0.5, 0.8333, 0.2275], ["N", 0.5, 0.3333, 0.2275], ["N", 0.6667, 0.6667, 0.2275], ["N", 0.8333, 1.0, 0.2275], ["N", 0.6667, 0.1667, 0.2275], ["N", 0.8333, 0.5, 0.2275], ["N", 0.0, 0.8333, 0.2275], ["N", 1.0, 0.3333, 0.2275], ["H", 0.3333, 1.0, 0.2485], ["H", 0.1667, 0.1667, 0.2485], ["H", 0.3333, 0.5, 0.2485], ["H", 0.5, 0.8333, 0.2485], ["H", 0.6667, 0.6667, 0.2485], ["H", 0.6667, 0.1667, 0.2485], ["H", 0.8333, 0.5, 0.2485], ["H", 0.0, 0.8333, 0.2485], ["H", 1.0, 0.3333, 0.2485], ["Ti", 0.4776, 0.3086, 0.8923], ["Ca", 0.8753, 0.8645, 0.9341], ["O", 0.6012, 0.5905, 0.7208], ["O", 0.2069, 0.8722, 0.6164], ["O", 0.1521, 0.3319, 0.619], ["O", 0.4165, 0.4241, 0.7652], ["Ti", 0.073, 0.0287, 0.8288], ["O", 0.0517, 0.0991, 0.914], ["O", 0.9491, 0.0747, 0.8432], ["O", 0.9921, 0.1203, 0.7271], ["O", 0.6362, 0.7201, 0.661], ["O", 0.3105, 0.6888, 0.805], ["Ti", 0.2087, 0.6193, 0.886], ["Ca", 0.5418, 0.9765, 0.8758], ["Ti", 0.405, 0.1223, 0.8428], ["O", 0.6177, 0.3792, 0.9171], ["O", 0.3829, 0.768, 0.8943], ["O", 0.125, 0.6391, 0.917], ["Ca", 0.8361, 0.5132, 0.6421], ["Ca", 0.8069, 0.1152, 0.8143], ["O", 0.9633, 0.5093, 0.9609], ["Ca", 0.5738, 0.201, 0.6992], ["O", 0.4607, 0.7064, 0.7601], ["Ti", 0.3966, 0.8739, 0.8044], ["O", 0.1806, 0.4331, 0.7831], ["O", 0.9939, 0.5653, 0.6815], ["Ca", 0.3229, 0.4975, 0.933], ["Ti", 0.8127, 0.0678, 0.7311], ["Ca", 0.373, 0.8748, 0.6431], ["O", 0.9718, 0.4359, 0.7317], ["Ti", 0.7538, 0.6812, 0.7441], ["O", 0.8714, 0.3327, 0.8908], ["Ca", 0.0467, 0.975, 0.704], ["O", 0.305, 0.7172, 0.6812], ["O", 0.9472, 0.3335, 0.8334], ["O", 0.3026, 0.38, 0.7141], ["O", 0.7182, 0.7467, 0.7775], ["O", 0.9994, 0.6172, 0.7806], ["O", 0.7663, 0.319, 0.6683], ["Ti", 0.9086, 0.3654, 0.6935], ["O", 0.8624, 0.691, 0.9622], ["O", 0.3625, 0.6762, 0.6184], ["O", 0.1671, 0.3127, 0.9603], ["O", 0.3878, 0.9496, 0.8387], ["Ca", 0.9917, 0.1663, 0.6455], ["O", 0.9588, 0.9844, 0.6158], ["O", 0.2204, 0.4583, 0.8875], ["O", 0.4717, 0.2439, 0.7376], ["O", 0.342, 0.6588, 0.9615], ["O", 0.7732, 0.1897, 0.7133], ["Ca", 0.3298, 0.8165, 0.9372], ["Ca", 0.8027, 0.3411, 0.9339], ["O", 0.8187, 0.1688, 0.9615], ["Ca", 0.6108, 0.4789, 0.8233], ["O", 0.17, 0.8823, 0.6806], ["O", 0.014, 0.846, 0.8292], ["Ca", 0.9622, 0.6918, 0.8652], ["Ti", 0.9637, 0.587, 0.7454], ["Ti", 0.4695, 0.4018, 0.7301], ["O", 0.7127, 0.0176, 0.91], ["O", 0.335, 0.1732, 0.9632], ["Ti", 0.3633, 0.55, 0.786], ["Ti", 0.155, 0.7246, 0.6941], ["O", 0.6873, 0.8749, 0.729], ["Ca", 0.281, 0.3799, 0.8498], ["O", 0.8367, 0.6979, 0.6197], ["Ti", 0.6336, 0.8481, 0.7686], ["O", 0.8076, 0.1579, 0.6197], ["Ca", 0.3583, 0.1821, 0.7781], ["Ca", 0.1254, 0.9709, 0.6426], ["O", 0.3693, 0.5132, 0.6619], ["Ca", 0.1196, 0.3469, 0.74], ["Ti", 0.3265, 0.3409, 0.6778], ["O", 0.0361, 0.0154, 0.9647], ["O", 0.6629, 0.3217, 0.6176], ["Ti", 0.657, 0.167, 0.6355], ["O", 0.6528, 0.8155, 0.6149], ["O", 0.6359, 0.3122, 0.9661], ["O", 0.7813, 0.059, 0.7676], ["O", 0.1885, 0.1678, 0.6689], ["O", 0.3509, 0.2942, 0.919], ["O", 0.136, 0.7265, 0.7313], ["Ca", 0.501, 0.7025, 0.7002], ["O", 0.4649, 0.1452, 0.8796], ["O", 0.7674, 0.5271, 0.7483], ["Ti", 0.817, 0.336, 0.8556], ["O", 0.1548, 0.8194, 0.9611], ["O", 0.0357, 0.3343, 0.6794], ["O", 0.1229, 0.6334, 0.856], ["O", 0.4954, 0.2436, 0.8162], ["O", 0.4977, 0.4838, 0.9627], ["O", 0.4884, 0.414, 0.8645], ["Ti", 0.1618, 0.161, 0.9434], ["Ti", 0.6832, 0.0065, 0.9465], ["O", 0.5485, 0.0625, 0.6645], ["O", 0.2464, 0.138, 0.8475], ["O", 0.9116, 0.9215, 0.6662], ["O", 0.125, 0.0725, 0.7933], ["O", 0.4822, 0.3443, 0.6873], ["O", 0.9374, 0.7937, 0.7375], ["O", 0.6987, 0.8635, 0.9614], ["O", 0.3171, 0.9495, 0.7836], ["O", 0.4278, 0.5214, 0.8177], ["O", 0.006, 0.5209, 0.6181], ["Ca", 0.9403, 0.172, 0.8854], ["O", 0.5203, 0.0319, 0.6129], ["Ti", 0.4955, 0.6318, 0.6344], ["Ti", 0.501, 0.3344, 0.9496], ["Ca", 0.0783, 0.8509, 0.7813], ["O", 0.6859, 0.1532, 0.8482], ["O", 0.5814, 0.9157, 0.8002], ["Ti", 0.7999, 0.8247, 0.6372], ["Ti", 0.0062, 0.6791, 0.9417], ["Ca", 0.0843, 0.5361, 0.8123], ["O", 0.5171, 0.51, 0.6149], ["Ca", 0.1639, 0.5117, 0.6452], ["O", 0.5205, 0.992, 0.9602], ["O", 0.7907, 0.4851, 0.8473], ["O", 0.9492, 0.7369, 0.9111]]}, "structure_after_r2scan": {"lattice_angstrom": [[9.567, 5.524, 0.0], [-9.567, 5.524, 0.0], [0.0, 0.0, 48.484]], "sites_fractional": [["Ga", 0.0001, 0.5012, 0.5811], ["Ga", 0.1693, 0.8334, 0.58], ["Ga", 0.9915, 0.9956, 0.5787], ["Ga", 0.1634, 0.3344, 0.5819], ["Ga", 0.3341, 0.6671, 0.5795], ["Ga", 0.3315, 0.165, 0.5715], ["Ga", 0.5001, 0.5005, 0.5769], ["Ga", 0.6639, 0.834, 0.5774], ["Ga", 0.5027, 0.0039, 0.5761], ["Ga", 0.6667, 0.3321, 0.5796], ["Ga", 0.8329, 0.6699, 0.58], ["Ga", 0.8309, 0.1676, 0.5806], ["N", 0.1681, 0.6668, 0.5662], ["N", 0.3334, 0.0001, 0.5639], ["N", 0.1627, 0.1652, 0.5665], ["N", 0.3309, 0.4985, 0.5659], ["N", 0.4975, 0.8332, 0.5649], ["N", 0.5002, 0.3327, 0.5653], ["N", 0.668, 0.6678, 0.5648], ["N", 0.8297, 0.0021, 0.5652], ["N", 0.6702, 0.171, 0.5645], ["N", 0.8316, 0.5024, 0.5669], ["N", 0.0009, 0.8331, 0.5661], ["N", 0.9975, 0.3329, 0.5665], ["Ga", 0.1667, 0.6662, 0.526], ["Ga", 0.3329, 0.998, 0.524], ["Ga", 0.1639, 0.167, 0.5251], ["Ga", 0.3319, 0.4997, 0.5257], ["Ga", 0.4992, 0.8324, 0.525], ["Ga", 0.5023, 0.3348, 0.5244], ["Ga", 0.6681, 0.6674, 0.525], ["Ga", 0.8325, 0.0011, 0.5253], ["Ga", 0.6686, 0.168, 0.525], ["Ga", 0.8339, 0.5009, 0.5263], ["Ga", 0.0001, 0.8327, 0.5258], ["Ga", 0.9991, 0.3334, 0.5264], ["N", 0.0, 0.5, 0.5119], ["N", 0.1667, 0.8333, 0.5119], ["N", 0.0, 0.0, 0.5119], ["N", 0.1667, 0.3333, 0.5119], ["N", 0.3333, 0.6667, 0.5119], ["N", 0.3333, 0.1667, 0.5119], ["N", 0.5, 0.5, 0.5119], ["N", 0.6667, 0.8333, 0.5119], ["N", 0.5, 0.0, 0.5119], ["N", 0.6667, 0.3333, 0.5119], ["N", 0.8333, 0.6667, 0.5119], ["N", 0.8333, 0.1667, 0.5119], ["Ga", 0.0, 0.5, 0.4716], ["Ga", 0.1667, 0.8333, 0.4716], ["Ga", 0.0, 0.0, 0.4716], ["Ga", 0.1667, 0.3333, 0.4716], ["Ga", 0.3333, 0.6667, 0.4716], ["Ga", 0.3333, 0.1667, 0.4716], ["Ga", 0.5, 0.5, 0.4716], ["Ga", 0.6667, 0.8333, 0.4716], ["Ga", 0.5, 0.0, 0.4716], ["Ga", 0.6667, 0.3333, 0.4716], ["Ga", 0.8333, 0.6667, 0.4716], ["Ga", 0.8333, 0.1667, 0.4716], ["N", 0.1667, 0.6667, 0.4584], ["N", 0.3333, 1.0, 0.4584], ["N", 0.1667, 0.1667, 0.4584], ["N", 0.3333, 0.5, 0.4584], ["N", 0.5, 0.8333, 0.4584], ["N", 0.5, 0.3333, 0.4584], ["N", 0.6667, 0.6667, 0.4584], ["N", 0.8333, 1.0, 0.4584], ["N", 0.6667, 0.1667, 0.4584], ["N", 0.8333, 0.5, 0.4584], ["N", 0.0, 0.8333, 0.4584], ["N", 1.0, 0.3333, 0.4584], ["Ga", 0.1667, 0.6667, 0.418], ["Ga", 0.3333, 1.0, 0.418], ["Ga", 0.1667, 0.1667, 0.418], ["Ga", 0.3333, 0.5, 0.418], ["Ga", 0.5, 0.8333, 0.418], ["Ga", 0.5, 0.3333, 0.418], ["Ga", 0.6667, 0.6667, 0.418], ["Ga", 0.8333, 1.0, 0.418], ["Ga", 0.6667, 0.1667, 0.418], ["Ga", 0.8333, 0.5, 0.418], ["Ga", 0.0, 0.8333, 0.418], ["Ga", 1.0, 0.3333, 0.418], ["N", 0.0, 0.5, 0.4048], ["N", 0.1667, 0.8333, 0.4048], ["N", 0.0, 0.0, 0.4048], ["N", 0.1667, 0.3333, 0.4048], ["N", 0.3333, 0.6667, 0.4048], ["N", 0.3333, 0.1667, 0.4048], ["N", 0.5, 0.5, 0.4048], ["N", 0.6667, 0.8333, 0.4048], ["N", 0.5, 0.0, 0.4048], ["N", 0.6667, 0.3333, 0.4048], ["N", 0.8333, 0.6667, 0.4048], ["N", 0.8333, 0.1667, 0.4048], ["Ga", 0.0, 0.5, 0.3644], ["Ga", 0.1667, 0.8333, 0.3644], ["Ga", 0.0, 0.0, 0.3644], ["Ga", 0.1667, 0.3333, 0.3644], ["Ga", 0.3333, 0.6667, 0.3644], ["Ga", 0.3333, 0.1667, 0.3644], ["Ga", 0.5, 0.5, 0.3644], ["Ga", 0.6667, 0.8333, 0.3644], ["Ga", 0.5, 0.0, 0.3644], ["Ga", 0.6667, 0.3333, 0.3644], ["Ga", 0.8333, 0.6667, 0.3644], ["Ga", 0.8333, 0.1667, 0.3644], ["N", 0.1667, 0.6667, 0.3512], ["N", 0.3333, 1.0, 0.3512], ["N", 0.1667, 0.1667, 0.3512], ["N", 0.3333, 0.5, 0.3512], ["N", 0.5, 0.8333, 0.3512], ["N", 0.5, 0.3333, 0.3512], ["N", 0.6667, 0.6667, 0.3512], ["N", 0.8333, 1.0, 0.3512], ["N", 0.6667, 0.1667, 0.3512], ["N", 0.8333, 0.5, 0.3512], ["N", 0.0, 0.8333, 0.3512], ["N", 1.0, 0.3333, 0.3512], ["H", 0.3333, 1.0, 0.3302], ["H", 0.1667, 0.1667, 0.3302], ["H", 0.3333, 0.5, 0.3302], ["H", 0.5, 0.8333, 0.3302], ["H", 0.6667, 0.6667, 0.3302], ["H", 0.6667, 0.1667, 0.3302], ["H", 0.8333, 0.5, 0.3302], ["H", 0.0, 0.8333, 0.3302], ["H", 1.0, 0.3333, 0.3302], ["Ga", 0.9974, 0.5018, 0.9982], ["Ga", 0.1642, 0.8308, 0.9995], ["Ga", 0.0041, 0.9999, 0.0018], ["Ga", 0.1676, 0.3316, 0.9991], ["Ga", 0.3343, 0.6644, 0.9984], ["Ga", 0.3324, 0.164, 0.0017], ["Ga", 0.5, 0.4998, 0.0009], ["Ga", 0.6696, 0.8335, 0.0001], ["Ga", 0.5028, 0.999, 0.9994], ["Ga", 0.6664, 0.3315, 0.0031], ["Ga", 0.8356, 0.6669, 0.9994], ["Ga", 0.8353, 0.1683, 0.0001], ["N", 0.1666, 0.6649, 0.0124], ["N", 0.3345, 0.9967, 0.0123], ["N", 0.1687, 0.1685, 0.0142], ["N", 0.3324, 0.4976, 0.0129], ["N", 0.5018, 0.8322, 0.0128], ["N", 0.4984, 0.3325, 0.0144], ["N", 0.6679, 0.6667, 0.0126], ["N", 0.8365, 0.0019, 0.0132], ["N", 0.6672, 0.1637, 0.0139], ["N", 0.8326, 0.5001, 0.0138], ["N", 0.0014, 0.8326, 0.014], ["N", 0.002, 0.3359, 0.0117], ["Ga", 0.1667, 0.6662, 0.0527], ["Ga", 0.3335, 0.9989, 0.0532], ["Ga", 0.167, 0.1676, 0.054], ["Ga", 0.3328, 0.4998, 0.0532], ["Ga", 0.4999, 0.8329, 0.0531], ["Ga", 0.4995, 0.3335, 0.0542], ["Ga", 0.6673, 0.6669, 0.0533], ["Ga", 0.8336, 0.0004, 0.0535], ["Ga", 0.6665, 0.1655, 0.0539], ["Ga", 0.8341, 0.5009, 0.0536], ["Ga", 0.0004, 0.8329, 0.0538], ["Ga", 0.0006, 0.3344, 0.0528], ["N", 0.0, 0.5, 0.0668], ["N", 0.1667, 0.8333, 0.0668], ["N", 0.0, 0.0, 0.0668], ["N", 0.1667, 0.3333, 0.0668], ["N", 0.3333, 0.6667, 0.0668], ["N", 0.3333, 0.1667, 0.0668], ["N", 0.5, 0.5, 0.0668], ["N", 0.6667, 0.8333, 0.0668], ["N", 0.5, 0.0, 0.0668], ["N", 0.6667, 0.3333, 0.0668], ["N", 0.8333, 0.6667, 0.0668], ["N", 0.8333, 0.1667, 0.0668], ["Ga", 0.0, 0.5, 0.1071], ["Ga", 0.1667, 0.8333, 0.1071], ["Ga", 0.0, 0.0, 0.1071], ["Ga", 0.1667, 0.3333, 0.1071], ["Ga", 0.3333, 0.6667, 0.1071], ["Ga", 0.3333, 0.1667, 0.1071], ["Ga", 0.5, 0.5, 0.1071], ["Ga", 0.6667, 0.8333, 0.1071], ["Ga", 0.5, 0.0, 0.1071], ["Ga", 0.6667, 0.3333, 0.1071], ["Ga", 0.8333, 0.6667, 0.1071], ["Ga", 0.8333, 0.1667, 0.1071], ["N", 0.1667, 0.6667, 0.1203], ["N", 0.3333, 1.0, 0.1203], ["N", 0.1667, 0.1667, 0.1203], ["N", 0.3333, 0.5, 0.1203], ["N", 0.5, 0.8333, 0.1203], ["N", 0.5, 0.3333, 0.1203], ["N", 0.6667, 0.6667, 0.1203], ["N", 0.8333, 1.0, 0.1203], ["N", 0.6667, 0.1667, 0.1203], ["N", 0.8333, 0.5, 0.1203], ["N", 0.0, 0.8333, 0.1203], ["N", 1.0, 0.3333, 0.1203], ["Ga", 0.1667, 0.6667, 0.1607], ["Ga", 0.3333, 1.0, 0.1607], ["Ga", 0.1667, 0.1667, 0.1607], ["Ga", 0.3333, 0.5, 0.1607], ["Ga", 0.5, 0.8333, 0.1607], ["Ga", 0.5, 0.3333, 0.1607], ["Ga", 0.6667, 0.6667, 0.1607], ["Ga", 0.8333, 1.0, 0.1607], ["Ga", 0.6667, 0.1667, 0.1607], ["Ga", 0.8333, 0.5, 0.1607], ["Ga", 0.0, 0.8333, 0.1607], ["Ga", 1.0, 0.3333, 0.1607], ["N", 0.0, 0.5, 0.1739], ["N", 0.1667, 0.8333, 0.1739], ["N", 0.0, 0.0, 0.1739], ["N", 0.1667, 0.3333, 0.1739], ["N", 0.3333, 0.6667, 0.1739], ["N", 0.3333, 0.1667, 0.1739], ["N", 0.5, 0.5, 0.1739], ["N", 0.6667, 0.8333, 0.1739], ["N", 0.5, 0.0, 0.1739], ["N", 0.6667, 0.3333, 0.1739], ["N", 0.8333, 0.6667, 0.1739], ["N", 0.8333, 0.1667, 0.1739], ["Ga", 0.0, 0.5, 0.2143], ["Ga", 0.1667, 0.8333, 0.2143], ["Ga", 0.0, 0.0, 0.2143], ["Ga", 0.1667, 0.3333, 0.2143], ["Ga", 0.3333, 0.6667, 0.2143], ["Ga", 0.3333, 0.1667, 0.2143], ["Ga", 0.5, 0.5, 0.2143], ["Ga", 0.6667, 0.8333, 0.2143], ["Ga", 0.5, 0.0, 0.2143], ["Ga", 0.6667, 0.3333, 0.2143], ["Ga", 0.8333, 0.6667, 0.2143], ["Ga", 0.8333, 0.1667, 0.2143], ["N", 0.1667, 0.6667, 0.2275], ["N", 0.3333, 1.0, 0.2275], ["N", 0.1667, 0.1667, 0.2275], ["N", 0.3333, 0.5, 0.2275], ["N", 0.5, 0.8333, 0.2275], ["N", 0.5, 0.3333, 0.2275], ["N", 0.6667, 0.6667, 0.2275], ["N", 0.8333, 1.0, 0.2275], ["N", 0.6667, 0.1667, 0.2275], ["N", 0.8333, 0.5, 0.2275], ["N", 0.0, 0.8333, 0.2275], ["N", 1.0, 0.3333, 0.2275], ["H", 0.3333, 1.0, 0.2485], ["H", 0.1667, 0.1667, 0.2485], ["H", 0.3333, 0.5, 0.2485], ["H", 0.5, 0.8333, 0.2485], ["H", 0.6667, 0.6667, 0.2485], ["H", 0.6667, 0.1667, 0.2485], ["H", 0.8333, 0.5, 0.2485], ["H", 0.0, 0.8333, 0.2485], ["H", 1.0, 0.3333, 0.2485], ["Ti", 0.4768, 0.3014, 0.892], ["Ca", 0.8756, 0.8634, 0.9339], ["O", 0.5985, 0.5714, 0.7209], ["O", 0.2066, 0.8669, 0.6161], ["O", 0.1488, 0.3257, 0.6187], ["O", 0.4036, 0.4053, 0.7638], ["Ti", 0.0684, 0.0135, 0.8289], ["O", 0.0482, 0.0963, 0.9139], ["O", 0.9377, 0.0505, 0.8427], ["O", 0.9847, 0.1015, 0.7256], ["O", 0.632, 0.7118, 0.6609], ["O", 0.3113, 0.6766, 0.8053], ["Ti", 0.2103, 0.6168, 0.8863], ["Ca", 0.5417, 0.9693, 0.8759], ["Ti", 0.3958, 0.1071, 0.8428], ["O", 0.6175, 0.3715, 0.9166], ["O", 0.3815, 0.7679, 0.8948], ["O", 0.1215, 0.6354, 0.9167], ["Ca", 0.8352, 0.5078, 0.6424], ["Ca", 0.8081, 0.1034, 0.8134], ["O", 0.9635, 0.5072, 0.961], ["Ca", 0.5716, 0.1899, 0.6991], ["O", 0.4569, 0.6882, 0.7594], ["Ti", 0.3963, 0.8617, 0.8045], ["O", 0.174, 0.4214, 0.7822], ["O", 0.9939, 0.5585, 0.6816], ["Ca", 0.3249, 0.4952, 0.933], ["Ti", 0.8065, 0.0545, 0.7305], ["Ca", 0.3722, 0.8692, 0.6431], ["O", 0.972, 0.4272, 0.7315], ["Ti", 0.7458, 0.6509, 0.7453], ["O", 0.8752, 0.3235, 0.8911], ["Ca", 0.0368, 0.9531, 0.704], ["O", 0.3052, 0.709, 0.6809], ["O", 0.9544, 0.3219, 0.8339], ["O", 0.2948, 0.3693, 0.7128], ["O", 0.7148, 0.7317, 0.7769], ["O", 0.0026, 0.6078, 0.7806], ["O", 0.7628, 0.3134, 0.6687], ["Ti", 0.9064, 0.3583, 0.6933], ["O", 0.8616, 0.6894, 0.9623], ["O", 0.3592, 0.6703, 0.6182], ["O", 0.1683, 0.3107, 0.9603], ["O", 0.3898, 0.9387, 0.839], ["Ca", 0.9882, 0.1587, 0.6451], ["O", 0.9547, 0.9766, 0.6159], ["O", 0.2317, 0.4628, 0.8881], ["O", 0.4596, 0.2252, 0.7367], ["O", 0.3418, 0.656, 0.9614], ["O", 0.7721, 0.1814, 0.7135], ["Ca", 0.3278, 0.814, 0.9372], ["Ca", 0.8067, 0.3385, 0.9337], ["O", 0.8168, 0.165, 0.9615], ["Ca", 0.609, 0.4661, 0.824], ["O", 0.1672, 0.8719, 0.6806], ["O", 0.0178, 0.833, 0.8296], ["Ca", 0.9608, 0.6795, 0.8659], ["Ti", 0.965, 0.5786, 0.7455], ["Ti", 0.4582, 0.3826, 0.7286], ["O", 0.7093, 0.0068, 0.9103], ["O", 0.335, 0.1713, 0.9632], ["Ti", 0.3577, 0.5324, 0.7851], ["Ti", 0.1562, 0.7161, 0.6943], ["O", 0.6727, 0.8644, 0.728], ["Ca", 0.2782, 0.3726, 0.8506], ["O", 0.8332, 0.6898, 0.6194], ["Ti", 0.6295, 0.8326, 0.7675], ["O", 0.8067, 0.1551, 0.6194], ["Ca", 0.3575, 0.1711, 0.778], ["Ca", 0.1184, 0.9574, 0.6425], ["O", 0.366, 0.5045, 0.6616], ["Ca", 0.1124, 0.33, 0.7394], ["Ti", 0.3209, 0.3295, 0.6764], ["O", 0.0368, 0.0136, 0.9645], ["O", 0.6629, 0.3185, 0.6175], ["Ti", 0.6552, 0.1624, 0.6352], ["O", 0.6493, 0.8096, 0.615], ["O", 0.6369, 0.3097, 0.9657], ["O", 0.7845, 0.0442, 0.7673], ["O", 0.1842, 0.1576, 0.6673], ["O", 0.3491, 0.2862, 0.9185], ["O", 0.1401, 0.7177, 0.7316], ["Ca", 0.4941, 0.6843, 0.6999], ["O", 0.4656, 0.1386, 0.8788], ["O", 0.7616, 0.5017, 0.7511], ["Ti", 0.8232, 0.3253, 0.8557], ["O", 0.1542, 0.8168, 0.961], ["O", 0.0311, 0.3252, 0.6787], ["O", 0.1229, 0.6248, 0.856], ["O", 0.4907, 0.2314, 0.817], ["O", 0.4968, 0.4791, 0.9623], ["O", 0.4892, 0.4118, 0.8651], ["Ti", 0.1611, 0.159, 0.943], ["Ti", 0.6811, 0.0016, 0.9468], ["O", 0.5482, 0.056, 0.6642], ["O", 0.2396, 0.1267, 0.8481], ["O", 0.9074, 0.9069, 0.6664], ["O", 0.1226, 0.0579, 0.7936], ["O", 0.4754, 0.3309, 0.6868], ["O", 0.9293, 0.7601, 0.7366], ["O", 0.6993, 0.8609, 0.9618], ["O", 0.3168, 0.9393, 0.784], ["O", 0.4204, 0.4987, 0.8167], ["O", 0.0037, 0.5151, 0.618], ["Ca", 0.9221, 0.147, 0.8841], ["O", 0.518, 0.0279, 0.6129], ["Ti", 0.4919, 0.6256, 0.6341], ["Ti", 0.5005, 0.3292, 0.9492], ["Ca", 0.0795, 0.839, 0.7814], ["O", 0.6982, 0.1401, 0.8493], ["O", 0.5797, 0.9061, 0.7988], ["Ti", 0.7955, 0.8153, 0.6372], ["Ti", 0.0044, 0.6767, 0.9418], ["Ca", 0.0848, 0.5255, 0.8124], ["O", 0.5135, 0.5044, 0.6146], ["Ca", 0.1609, 0.5045, 0.6449], ["O", 0.5185, 0.9878, 0.9604], ["O", 0.7909, 0.4705, 0.8471], ["O", 0.9465, 0.7336, 0.9113]]}, "definitions": "The barrier for holes is the channel's valence edge less the insulator's, and that for electrons is the insulator's conduction edge less the channel's. By our own rule, the glass's valence edge passes over one filled level for every 20 anions, which in oxides usually puts it 0.2 to 0.7 eV under the highest, and with nitrogen can put it further. Its conduction edge passes over up to as many empty levels that are spread over fewer than ten atoms.", "run_times": ["r²SCAN and HSE06 on the channel's crystal (4 atoms): 11 s on 16 vCPUs (Intel Xeon).", "melt, quench and vibrations of the glass with PET-MAD, 6 runs (105 atoms): 1,193 to 3,010 s each on 4 vCPUs (AMD EPYC, Intel Xeon).", "r²SCAN relaxation of the glass in the DFT code, 6 runs (105 atoms): 126 to 550 s each on 16 vCPUs (AMD EPYC, Intel Xeon).", "levels of the glass in the DFT code, once with HSE06 and twice with dielectric-dependent PBE0, 6 runs (105 atoms): 254 to 736 s each on 16 vCPUs (AMD EPYC, Intel Xeon).", "melt and quench of the insulator on the channel with PET-MAD, 10 runs (287 atoms): 1,494 to 7,200 s each on 16 vCPUs (AMD EPYC).", "r²SCAN relaxation of the stack in the DFT code, 10 runs (377 atoms): 520 to 1,186 s each on 16 vCPUs (AMD EPYC, Intel Xeon)."]}